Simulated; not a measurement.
{"formula": "Ba3Pd2Bi4", "space_group": "C2/m", "property": "orbital make-up of the electronic states", "method": {"name": "r²SCAN+rVV10, with Löwdin's projections of the states", "program": "our DFT code", "known_error": "In our tests on 61 crystals, our DFT code and VASP agreed within 0.05 eV on a centre and 1 point on a share nine times in ten, but another choice of orbitals often changes a share by 10 to 60% of itself, and typically moves a centre by 0.1 eV, or by 0.3 for an early metal's d and 0.7 for a metal's p."}, "notes": ["Our DFT code projects the states on free atoms' orbitals, made orthogonal by Löwdin's method, and our own script averages over energy, so counts and shares are approximate.", "A shell's centre is the mean energy of the middle 80% of its filled states, over all its element's atoms, and its marks are the means around their 10% and 90% points. Its count includes its share of the bonds, so a formally empty shell has one too.", "Energies are from the Fermi level, and states are counted down to −12 eV, or −17 for Ba 5p, Bi 6s and Bi 6p. A shell may have gaps between its marks, so its centre is a mean and needn't be a level. Weight in a distant band can pull a mark far out, and the centre too.", "Densities of states are of both spins, and are converged to about 5%, except beside narrow peaks and in dips. Those at the Fermi level are averaged over about 0.1 eV, so beside a steep edge they take in its tail.", "The rest of the states lies in shells that aren't named, such as most elements' outer s, or in no orbital, as between the atoms. Most metals' empty p shells aren't projected on, so their neighbours' counts and shares take in part of that weight.", "The empty d shell of Ba is projected on for the shares, and not for the counts.", "The d shell of Ba is wide enough to take in part of the neighbours' states, so its weight at the Fermi level can be too high.", "These states are calculated without spin–orbit coupling, which would split Ba 5p and Bi 6p."], "values": {"filled_shells": {"Ba 5p": {"electrons_per_atom": 6.0, "centre_eV": -14.01, "lower_mark_eV": -14.4, "upper_mark_eV": -13.4}, "Pd 4d": {"electrons_per_atom": 9.5, "centre_eV": -2.85, "lower_mark_eV": -4.0, "upper_mark_eV": -1.4}, "Bi 6s": {"electrons_per_atom": 1.8, "centre_eV": -10.84, "lower_mark_eV": -11.8, "upper_mark_eV": -7.8}, "Bi 6p": {"electrons_per_atom": 4.0, "centre_eV": -2.41, "lower_mark_eV": -4.6, "upper_mark_eV": -0.7}}, "states_at_the_fermi_level_per_eV_per_atom": 0.44, "mean_states_per_eV_per_atom_in_ranges_from_the_fermi_level": {"−1.5 to 0 eV": 0.63, "−0.3 to 0 eV": 0.43, "0 to 0.3 eV": 0.45, "0 to 1.5 eV": 0.46}, "shares_at_the_fermi_level_percent": {"Bi 6p": 50, "Ba 5d": 26, "Pd 4d": 17, "Bi 6s": 2, "the rest": 6}, "states_at_the_fermi_level_per_eV_per_atom_of_its_element": {"Ba 5d": 0.35, "Pd 4d": 0.33, "Bi 6s": 0.02, "Bi 6p": 0.49}}, "structure": {"cell": {"a": 12.362, "b": 4.893, "c": 9.501, "beta": 99.08}, "sites": [["Ba", "2a", 0, 0, 0], ["Ba", "4i", 0.3879, 0, 0.302], ["Pd", "4i", 0.2891, 0, 0.5878], ["Bi", "4i", 0.0986, 0, 0.3858], ["Bi", "4i", 0.2889, 0, 0.8985]], "relaxed_in": "r²SCAN+rVV10", "starting_structure": "a calculated one from the Alexandria database"}, "ground_state": {"method": "r²SCAN+rVV10", "program": "our DFT code", "energy_above_hull_meV_per_atom": 45, "magnetic_order": "none"}, "notes_on_the_results": {"notes": ["Within 1.5 eV of the Fermi level the density of states, per eV and atom and averaged over about 0.1 eV, is highest (1.14) at −1.30 eV. Within 1.5 eV of the Fermi level it is lowest (0.30) at +0.40 eV.", "The remaining notes are on the crystal's structure and ground state.", "Another structure of this formula, one from Alexandria in space group C2/m too but with its atoms arranged differently, lies 13 meV per atom below the crystal."]}, "run_times": {"this_property": ["Our DFT code, r²SCAN+rVV10 single point with density of states, 2 runs (9 atoms, 256 k-points, 1,575-point k-mesh for the density of states): 69 to 74 s each on 16 vCPUs (AMD EPYC).", "Of these, the runs added for the analysis of the shells (methods run: r²SCAN+rVV10) used 20 vCPU-minutes.", "Of these, the runs added for the analysis of the Fermi level (methods run: r²SCAN+rVV10) used 18 vCPU-minutes.", "A calculation may also rest on runs that weren't added for it."]}}